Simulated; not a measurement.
{"formula": "Ga2Se2S", "space_group": "Imm2", "property": "lattice thermal conductivity", "of": {"temperature_K": 300}, "method": {"name": "the phonons' Boltzmann equation with three-phonon, four-phonon and isotope scattering, and wave-like tunnelling between branches, on forces from r²SCAN+rVV10", "program": "The DFT code, phono3py 4.13 and FourPhonon 1.3, with our own scripts for the force constants", "known_error": "In our test of r²SCAN near 300 K on 44 crystals that are bonded in three dimensions, it lay typically 13% above single crystals' measured values and 50% above polycrystals', and one in ten was off by a factor of 2."}, "notes": ["The crystal is taken as perfectly ordered, and any mixing of its elements on one kind of site, as in a solid solution, would usually lower the conductivity, and greatly if their masses differ widely.", "The conductivity is a mean over directions, for the perfect lattice as it is at 0 K, whether or not that survives to this temperature.", "The force constants were fitted to the forces in 218 randomly displaced supercells, with Born charges found by perturbation theory with r²SCAN.", "The strongest bonds set the cubic forces' share, which says little of a loosely held atom.", "The carriers' medians are weighted by the heat that each mode carries, and that of the free path needn't be the product of the other two. These medians follow whichever modes still carry the heat, so more scattering can raise them.", "The carriers' speed along a direction is only its part that way, and the figures that name no direction are of the mean.", "Branches are counted from the lowest at each wavevector.", "The phonons' mesh has 2,210 wavevectors, and a listed mode's share of the heat is that of all its equivalent wavevectors together. The modes nearest Γ also stand for the longer waves that the mesh misses, so their shares, and those of the lowest frequencies, depend on the mesh.", "Tunnelling between branches is in the conductivity, and is left out of the shares of the heat and of the medians.", "The grains' walls are taken to scatter every phonon. The values by axis within one grain include tunnelling.", "Wavevectors q are in the reciprocal axes of the conventional cell. After ≡ comes the shortest equivalent one.", "The remaining notes are on the crystal's structure and ground state.", "The gap in r²SCAN+rVV10 is typically 20 to 30% too narrow, by our tests."], "caution": "Some of these results are doubtful; see the notes after them.", "structure": {"cell": {"a": 3.814, "b": 11.338, "c": 5.476}, "sites": [["Ga", "4d", 0, 0.1564, 0], ["Se", "4d", 0, 0.3428, 0.2193], ["S", "2a", 0, 0, 0.2414]], "relaxed_in": "r²SCAN+rVV10", "starting_structure": "a calculated one, made by putting other elements into a structure from the Materials Project or the Crystallography Open Database and relaxing it with the learned potential PET-OMat"}, "values": {"conductivity_W_per_m_K": 10, "conductivity_by_axis_W_per_m_K": {"a": 16, "b": 7.3, "c": 6.5}, "isotopically_pure_conductivity_W_per_m_K": 10, "conductivity_in_100_nm_grains_W_per_m_K": 5.8, "conductivity_by_axis_within_one_100_nm_grain_W_per_m_K": {"a": 9.8, "b": 4.0, "c": 3.7}, "frequency_below_which_heat_is_carried_in_100_nm_grains_cm-1": {"50%": 63, "90%": 112}, "percent_of_heat_by_the_lowest_three_branches_in_100_nm_grains": 74, "lattice_thermal_diffusivity_mm2_per_s": 6.2, "isochoric_heat_capacity_MJ_per_m3_K": 1.62, "heat_carriers": {"median_free_path_nm": 63, "median_speed_km_per_s": 2.0, "median_lifetime_ps": 27, "percent_of_heat_capacity_that_carries_half_the_heat": 2.6}, "heat_carriers_along_the_best_direction": {"median_speed_km_per_s": 1.7, "median_lifetime_ps": 26, "percent_of_heat_capacity_that_carries_half_the_heat": 2.3}, "heat_carriers_along_the_worst_direction": {"median_speed_km_per_s": 1.3, "median_lifetime_ps": 34, "percent_of_heat_capacity_that_carries_half_the_heat": 0.93}, "frequency_below_which_heat_is_carried_cm-1": {"50%": 52, "90%": 97}, "percent_of_heat_by_frequency_cm-1": {"0 to 20": 10, "20 to 40": 25, "40 to 60": 27, "60 to 80": 19, "80 to 100": 10, "100 to 120": 4, "120 to 140": 1, "over 140": 4}, "percent_of_heat_by_branch": {"1": 29, "2": 28, "3": 26, "4": 6, "5": 3, "6": 3, "7 to 15": 5}, "modes_that_carry_the_most_heat": [{"branch": 3, "at": "q = (0, 0, 1/13)", "equivalent_wavevectors": 2, "frequency_cm-1": 16, "speed_km_per_s": 3.3, "lifetime_ps": 300, "percent_of_heat": 1.6}, {"branch": 3, "at": "q = (1/17, 0, 0)", "equivalent_wavevectors": 2, "frequency_cm-1": 24, "speed_km_per_s": 4.5, "lifetime_ps": 130, "percent_of_heat": 1.6}, {"branch": 3, "at": "q = (1/17, 1/5, 1/13)", "equivalent_wavevectors": 8, "frequency_cm-1": 34, "speed_km_per_s": 3.5, "lifetime_ps": 63, "percent_of_heat": 1.5}, {"branch": 3, "at": "q = (1/17, 1/5, 0)", "equivalent_wavevectors": 4, "frequency_cm-1": 29, "speed_km_per_s": 3.6, "lifetime_ps": 87, "percent_of_heat": 1.2}, {"branch": 1, "at": "q = (1/17, 1/5, 1/13)", "equivalent_wavevectors": 8, "frequency_cm-1": 18, "speed_km_per_s": 2.1, "lifetime_ps": 130, "percent_of_heat": 1.1}, {"branch": 3, "at": "q = (0, 1/5, 0)", "equivalent_wavevectors": 2, "frequency_cm-1": 26, "speed_km_per_s": 4.3, "lifetime_ps": 73, "percent_of_heat": 0.9}, {"branch": 3, "at": "q = (0, 1/5, 1/13)", "equivalent_wavevectors": 4, "frequency_cm-1": 32, "speed_km_per_s": 4.1, "lifetime_ps": 51, "percent_of_heat": 0.9}, {"branch": 3, "at": "q = (1/17, 0, 1/13)", "equivalent_wavevectors": 4, "frequency_cm-1": 30, "speed_km_per_s": 4.2, "lifetime_ps": 52, "percent_of_heat": 0.9}], "heat_capacity_weighted_anharmonic_linewidth_percent_of_frequency": 0.82, "cubic_forces_at_classical_thermal_displacements_percent_of_harmonic": 18, "four_phonon_percent_of_heat_carrying_phonons_scattering": 13, "tunnelling_percent_of_conductivity": 1}, "ground_state": {"method": "r²SCAN+rVV10", "program": "dft", "energy_above_hull_meV_per_atom": 7, "magnetic_order": "none"}, "notes_on_the_results": {"notes": ["The conductivity would be 21% higher without four-phonon scattering, and 3% lower in the relaxation-time approximation.", "Our own correction for the longest sound waves, which phono3py's mesh samples poorly, gives 7% of the conductivity.", "By the fitted force constants, the lowest optical mode at Γ is 83 cm⁻¹, moving the atoms mostly along a, with 61% of its kinetic energy on Ga and 39% on Se; and the lowest mode of the waves that double the cell, at the zone-boundary point q = (0, 0, 1) ≡ (0, 1, 0), is 33 cm⁻¹, moving the atoms mostly along a, with 53% of its kinetic energy on Se and 47% on Ga. Under 40 cm⁻¹ the fit can be off by tens of cm⁻¹, and can hide a weak instability. A mode can be low because its atoms are heavy, so these shares needn't show which atom is held most loosely.", "A separate calculation of its harmonic spectrum, by frozen waves, found no imaginary mode at its own wavevectors."]}, "run_times": {"this_property": ["Drawing of randomly displaced supercells: 1 s on 4 vCPUs (AMD EPYC).", "r²SCAN+rVV10 single point, 76 runs: from 4 s (30 atoms, 9 k-points) to 25 s (30 atoms, 3×3×3 k-mesh) on 16 vCPUs, summing to 16 min.", "r²SCAN+rVV10 single point, 146 runs: from 12 s (25 atoms, 2×2×2 k-mesh) to 47 s (30 atoms, 2×2×2 k-mesh) on 4 vCPUs (Intel Xeon), summing to 60 min.", "r²SCAN DFPT permittivity and Born charges with their ground state (5 atoms, 128 k-points, 432-point k-mesh for the density and further k-points of its own for the field's response): 81 s on 4 vCPUs (Intel Xeon Platinum 8488C).", "phono3py and FourPhonon, phonon Boltzmann transport with three-phonon scattering and randomly sampled four-phonon processes, after a fit of force constants to given forces (5 atoms, 2,210 three-phonon q-points): 4.2 min on 16 vCPUs (AMD EPYC).", "Together these used 9.5 vCPU-hours."]}}